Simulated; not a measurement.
{"formula": "ScTaS4", "space_group": "C2/m", "property": "relaxed structure and formation energy", "method": {"name": "r²SCAN+rVV10", "program": "dft", "known_error": "On layered crystals in our tests, it missed measured formation enthalpies by 0.08 eV per atom and volumes by 1.9% on average. Its competing phases and elements may have used one too. Put on one zero, their energies agreed within 0.13 meV per atom in nine of ten, but about one magnetic run in fifty ended in another state."}, "notes": ["A learned potential took the relaxation's first steps, and DFT finished it. No distortion of lower symmetry was looked for, except any that an order of spins or orbitals brings, so the crystal may be unstable against one.", "The values with spin–orbit coupling rest on a further run, with no atom moved. All the others leave it out.", "The hull is built from a list of measured and predicted phases of these elements, in the same method. Most of those were relaxed by a learned potential and then loosely by DFT, which in a few left the potential's cell as it was.", "In our tests the cohesive energies of 22 transition metals missed by 0.4 eV per atom on average, and a compound carries its elements' errors in proportion.", "A label such as S1 counts that element's sites, in the structure's order."], "caution": "Some of these results are doubtful; see the notes after them.", "values": {"formation_energy_eV_per_atom": -1.526, "energy_above_hull_meV_per_atom": 20, "cohesive_energy_eV_per_atom": 5.67, "band_gap_eV": 0.24, "gap_is_direct": true, "least_direct_gap_eV": 0.24, "density_g_per_cm3": 4.62, "volume_Å3_per_atom": 21.22, "magnetic_order": "none", "formation_energy_with_spin_orbit_eV_per_atom": -1.524, "band_gap_with_spin_orbit_eV": 0.21, "least_direct_gap_with_spin_orbit_eV": 0.21, "dimensions_of_bonding": 2, "is_polar": false, "nearest_neighbours_Å": {"Ta–S": 2.42, "Sc–S": 2.54}, "neighbours": {"Sc": "6 S (4 at 2.54 and 2 at 2.58 Å) [ScS₆ octahedron, angles 86 to 94°]", "Ta": "6 S (2 at 2.42 and 4 at 2.47 Å) [TaS₆ octahedron]", "S1": "2 Ta at 2.47 Å and 1 Sc at 2.58 Å", "S2": "1 Ta at 2.42 Å and 2 Sc at 2.54 Å"}, "shortest_distances_of_other_pairs_Å": {"Sc–Sc": 3.54, "Ta–Ta": 3.54, "Sc–Ta": 3.57}, "lowest_mixture_of_other_formulas": [{"formula": "Sc2S3", "space_group": "Fddd", "share_of_atoms": 0.417, "formation_energy_eV_per_atom": -2.215, "structure_is_from": "the Materials Project"}, {"formula": "TaS3", "space_group": "P2_1/m", "share_of_atoms": 0.333, "formation_energy_eV_per_atom": -0.964, "structure_is_from": "the Materials Project"}, {"formula": "TaS2", "space_group": "P6_3/mmc", "share_of_atoms": 0.25, "formation_energy_eV_per_atom": -1.209, "structure_is_from": "the Materials Project"}], "energy_above_that_mixture_meV_per_atom": 20}, "structure": {"cell": {"a": 13.129, "b": 3.543, "c": 6.21, "beta": 118.15}, "sites": [["Sc", "2a", 0, 0, 0], ["Ta", "2d", 0, 0.5, 0.5], ["S", "4i", 0.1239, 0, 0.7782], ["S", "4i", 0.3781, 0, 0.6947]], "relaxed_in": "r²SCAN+rVV10", "before_relaxation": {"source": "a calculated one from the Alexandria database", "space_group": "C2/m", "cell": {"a": 14.282, "b": 3.556, "c": 6.243, "beta": 115.87}, "sites": [["Sc", "2a", 0, 0, 0], ["Ta", "2d", 0, 0.5, 0.5], ["S", "4i", 0.1123, 0, 0.7668], ["S", "4i", 0.3892, 0, 0.7054]]}}, "notes_on_the_results": {"notes": ["With a gap as narrow as this crystal's, r²SCAN+rVV10 can put the wrong valley lowest, as it does in Ge.", "Through its 6 S, Sc shares edges with 2 Sc and 4 Ta. Through its 6 S, Ta shares edges with 4 Sc and 2 Ta.", "The strongest bonds, judged by their lengths, form layers, and the shortest contact between those is S–S at 3.55 Å.", "The formation energy is relative to hcp Sc (ferromagnetic in r²SCAN+rVV10, unlike the real metal; the moments lower that metal by about 40 meV per Sc atom), bcc Ta and orthorhombic S₈.", "Another structure of this formula, one from Alexandria in space group P2/m, lies 2 meV per atom below the crystal, which counts as a tie, and has nearly the same volume.", "No moments survive from a start with parallel spins.", "The band gap is direct, at Γ.", "Spin–orbit coupling changes the gap by at most a third, and on average narrows the direct gaps by under a third of the least one, so the bands are taken not to be inverted by it.", "In r²SCAN+rVV10, a gap as narrow as this crystal's is often half the real one, or less."]}, "run_times": {"relaxation_and_ground_state": ["The learned potential PET-MAD, first guess at the structure, which DFT may not use (6 atoms): 13 s on 4 vCPUs (AMD EPYC).", "r²SCAN+rVV10 single point, 5 runs (6 atoms): from 6 s (96 k-points, light settings) to 12 s (384 k-points) on 4 vCPUs (AMD EPYC), summing to 43 s.", "r²SCAN+rVV10 relaxation, 2 runs (6 atoms): 9 s (135 k-points, 7 steps) and 9 s (288 k-points, 4 steps) on 16 vCPUs (AMD EPYC).", "r²SCAN+rVV10 single point with band energies (6 atoms, 200 k-points, bands at 284 k-points): 11 s on 16 vCPUs (AMD EPYC).", "r²SCAN+rVV10 single point with band energies, 2 runs (6 atoms, 200 k-points): 8 s (bands at 32 k-points) and 8 s (bands at 15 k-points) on 4 vCPUs (AMD EPYC).", "r²SCAN+rVV10+SOC single point with band energies, 2 runs (6 atoms, 96 k-points): 7 s (bands at 12 k-points) and 7 s (with a search for the band edges over many further k-points) on 16 vCPUs (AMD EPYC).", "Together these used 16 vCPU-minutes."]}}